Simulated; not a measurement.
{"material": "C2/c Nb₂O₅(100) on Fm-3m Ir(111)", "what": "A dielectric film's permittivity, and the inverse capacitance of its ideal interface, calculated in r²SCAN+rVV10", "check_against_measurements": "The interface capacitance from this method failed its check against measurements, so it is only an ideal, abrupt interface's and shouldn't be taken for a real device's. On six measured capacitors it did worse than guessing, being about 60 m²/F too low for two of amorphous Al₂O₃, for which sapphire stood in, and from 7 too low to 9 too high for the others. The permittivities were far better than guessing, but also missed the bars that were set beforehand: the static one through a few crystals with soft modes, and the electronic one narrowly.", "cell": {"method": "Both lattices are from r²SCAN+rVV10 in VASP, and the electrode is strained to fit the film. This is the pair's smallest fit, whose faces needn't be those that would grow. The learned potential PET-MAD, with D3's dispersion, relaxed 32 placings and chose the endings and how the two lie. r²SCAN+rVV10 in our DFT code then relaxed the stack to 0.01 eV/Å, within any symmetry that it nearly had, and with the electrode's last 3 Å held where that potential left it. The DFT runs have no spin. It wasn't searched for unstable modes, and nothing tests whether the two would react.", "film": {"bulk_lattice_lengths_A": [12.77, 4.868, 5.545], "atoms": 56, "thickness_between_outer_atoms_A": 23.5, "plane_at_the_interface_before_relaxing": "2 O"}, "electrode": {"bulk_lattice_lengths_A": [3.833, 3.833, 3.833], "atoms": 20, "thickness_between_outer_atoms_A": 8.7, "plane_at_the_interface_before_relaxing": "4 Ir", "strain_in_the_plane": "+3.7% and +2.3%"}, "shortest_distance_across": "2.04 Å, from the electrode's Ir to the film's O"}, "definitions": "The permittivity is along the film's normal. For a film of thickness t, 1/C per area is t/(ε ε₀) plus this one interface's inverse capacitance, and a capacitor's other interface adds its own. t counts from where the film would begin if all its atoms had the density of its middle, and each Å by which that plane is moved into the film adds 11.29/ε m²/F. A negative value only means that the film acts thinner than t. The added oxide thickness is the same quantity in Å of SiO₂. The electrode's imperfect screening is included. A small part of that, the Fermi level's rise within its bands, was worked out from its levels outside the program. Here t counts from 1.26 Å above the electrode's highest atom. Our DFT code's own output counts t from the input's dielectric_boundary, midway between the two sides, and lacks that small part, so it prints another value.", "with_relaxed_ions": {"method": "r²SCAN+rVV10, on 6×5 k-points with 0.15 eV of Gaussian smearing. A charged sheet over the film draws in 3×10¹² electrons per cm², and the values come from a straight line through the potential's change in the film. The ions relax in its field, at 0 K, with the film free along its normal and in shear but clamped in its plane. Constant forces cancel those that the first relaxation left.", "program": "Our DFT code (PAW, 500 eV)", "known_error": "The permittivity was a median of 4% from measurements at room temperature, on 39 crystals, but four of the five measured above 30 came out 18 to 110% too high. The inverse capacitance failed its check, and in trials on about 40 stacks a thicker film, a tighter relaxation or an electrode's finer k-mesh moved it by up to 0.8 m²/F, but for one that then fell into another structure.", "warnings": ["Some of these results are doubtful; see the notes after them."], "errors_from_the_lines_bend_and_any_leak_alone": {"permittivity": 4.0, "inverse_capacitance_m2_per_F": 0.4}, "static_permittivity": 39.8, "inverse_interface_capacitance_m2_per_F": 0.4, "added_oxide_thickness_A": 0.1, "notes_on_the_results": {"warnings": ["The gate stack's results may be inaccurate because the permittivity varies by 10.9% near the middle of the film. Use a thicker film of one material.", "So high a permittivity rests on a soft mode, and is very sensitive to the lattice and the temperature."]}}, "with_frozen_ions": {"method": "r²SCAN+rVV10, on 6×5 k-points with 0.15 eV of Gaussian smearing. A charged sheet over the film draws in 3×10¹² electrons per cm², and the values come from a straight line through the potential's change in the film. The ions are frozen.", "program": "Our DFT code (PAW, 500 eV)", "known_error": "The permittivity was 5% too high on average, against 36 measured crystals. This inverse capacitance wasn't compared with measurements. A k-mesh twice as fine moved it by up to 0.3 m²/F on ten electrodes. VASP repeated it within 0.5 on five of the six stacks that had a value in both codes.", "errors_from_the_lines_bend_and_any_leak_alone": {"permittivity": 0.03, "inverse_capacitance_m2_per_F": 0.1}, "electronic_permittivity": 5.79, "inverse_interface_capacitance_m2_per_F": -1.1, "added_oxide_thickness_A": -0.4}, "bulk_crystal": {"method": "The dielectric response of the film's bulk crystal in r²SCAN+rVV10, along the film's normal, at 0 K and in a fixed cell", "program": "our DFT code", "known_error": "Against measurements, the electronic value was 5% too high on average (41 crystals). The static one was a median of 5% off (43), but up to 60% too high where a mode is soft, and over three times too high in rutile.", "pressure_at_this_lattice_GPa": 0.1, "static_permittivity": 39.3, "electronic_permittivity": 5.78}, "structure": {"about": "As relaxed above. The first 56 atoms are the film's.", "cell_in_the_plane_A": [[4.868, 0.0], [0.0, 5.545]], "symbols": "O O Nb Nb O O O O O O Nb Nb O O O O Nb Nb O O O O O O Nb Nb O O O O Nb Nb O O O O O O Nb Nb O O O O Nb Nb O O O O O O Nb Nb O O Ir Ir Ir Ir Ir Ir Ir Ir Ir Ir Ir Ir Ir Ir Ir Ir Ir Ir Ir Ir", "positions_A": "2.42 3.56 40.08; 2.08 0.79 40.08; 3.33 1.93 39.28; 1.17 4.70 39.28; 4.57 0.52 39.26; -0.07 3.30 39.26; 1.75 4.82 37.49; 2.75 2.05 37.49; 0.09 1.18 36.16; 4.41 3.95 36.16; 1.07 5.26 35.76; 3.43 2.49 35.76; 1.90 3.39 34.95; 2.60 0.62 34.95; 0.17 5.10 33.86; 4.34 2.33 33.86; 0.99 3.22 33.04; 3.51 0.45 33.04; 1.97 1.76 32.65; 2.53 4.53 32.65; 4.20 0.92 31.32; 0.30 3.69 31.32; 2.53 2.85 29.98; 1.97 5.62 29.98; 3.51 1.39 29.60; 0.99 4.16 29.60; 4.33 5.05 28.78; 0.17 2.28 28.78; 2.60 1.22 27.69; 1.90 3.99 27.69; 3.43 4.88 26.89; 1.08 2.11 26.87; 4.41 3.42 26.49; 0.10 0.65 26.49; 1.76 2.58 25.15; 2.74 5.36 25.16; 0.11 4.52 23.84; 4.42 1.73 23.80; 1.10 3.07 23.41; 3.47 0.25 23.46; 1.91 1.17 22.64; 2.61 3.94 22.61; 0.19 2.90 21.52; 4.35 0.09 21.52; 1.05 0.99 20.82; 3.56 3.79 20.60; 1.99 5.09 20.32; 2.56 2.30 20.30; 4.10 4.24 18.89; 0.29 1.45 19.08; 2.53 0.87 16.82; 1.92 3.50 17.74; 3.39 4.62 17.00; 1.00 1.93 17.44; 4.45 2.86 16.59; 0.13 5.63 16.69; 1.60 5.37 6.00; 4.86 5.37 8.12; 0.79 1.20 10.29; 1.62 5.36 12.48; 0.04 5.41 14.65; 1.60 2.59 6.00; 4.86 2.60 8.12; 0.81 3.98 10.30; 1.60 2.56 12.49; 4.86 2.64 14.61; 4.04 1.21 6.00; 2.42 1.21 8.12; 3.24 2.59 10.29; 4.04 1.22 12.50; 2.44 1.19 14.65; 4.04 3.98 6.00; 2.42 3.98 8.12; 3.24 5.37 10.29; 4.05 4.00 12.46; 2.46 3.97 14.60"}, "run_times": ["structure search with the learned potential PET-MAD and D3 (76 atoms): 134 s on 16 vCPUs (AMD EPYC).", "r²SCAN+rVV10 relaxation of the stack in our DFT code (76 atoms): 1,014 s on 16 vCPUs (Intel Xeon).", "r²SCAN+rVV10 gating of the stack with frozen ions in our DFT code (76 atoms): 498 s on 16 vCPUs (Intel Xeon).", "r²SCAN+rVV10 gating of the stack with relaxed ions in our DFT code (76 atoms): 1,125 s on 32 vCPUs (AMD EPYC).", "r²SCAN+rVV10 dielectric response of the bulk crystal in our DFT code (14 atoms): 146 s on 16 vCPUs (AMD EPYC)."]}